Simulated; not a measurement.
{"formula": "Tl2AgMoCl6", "space_group": "R-3m", "property": "magnetic ground state among collinear orders", "method": {"name": "r²SCAN+U+rVV10 (U = 2.7 eV on Mo)", "program": "dft", "known_error": "On oxides and halides with a U in our tests, it told rightly whether a magnet has a net moment or is an antiferromagnet in 158 of 184, missed measured ordered moments by 0.3 μB on average, and gave an order to 10 of 11 that really have none. Its competing phases and elements may have used any of our builds. Put on one zero, their energies agreed within 0.13 meV per atom in nine of ten, but about one magnetic run in fifty ended in another state."}, "notes": ["The moments are spins alone, and a site's is that within a sphere whose radius is about 0.4 of its atom's shortest bond. That holds only a third to three quarters of a 4d or 5d ion's spin.", "A label such as Mo1 counts that element's sites, in the structure's order.", "The values with spin–orbit coupling rest on a further run, with no atom moved and the spins started along c. All the others leave it out."], "caution": "Some of these results are doubtful; see the notes after them.", "values": {"magnetic_order": "antiferromagnetic", "kind_of_order_is_decided_in_this_method": true, "net_moment_μB_per_formula_unit": 0.0, "site_moments_μB": {"Mo1": [2.13, -2.13], "Mo2": [2.14, -2.14]}, "with_spin_orbit": {"sizes_of_spin_moments_μB": {"Mo": 2.13}}, "without_it_on_the_same_k_points": {"sizes_of_spin_moments_μB": {"Mo": 2.14}}, "list_of_orders": [{"order": "the ground state's order (spins opposed in 2/3 of the Mo1–Mo1 pairs at 7.05 Å, 2/3 of the Mo2–Mo2 pairs at 7.05 Å and 1/3 of the Mo1–Mo2 pairs at 7.43 Å)", "energy_meV_per_magnetic_atom": -2.2}, {"order": "spins opposed in 2/3 of the Mo1–Mo1 pairs at 7.05 Å, 2/3 of the Mo2–Mo2 pairs at 7.05 Å and half of the Mo1–Mo2 pairs at 7.43 Å", "energy_meV_per_magnetic_atom": -2.2}, {"order": "spins opposed in 2/3 of the Mo1–Mo1 pairs at 7.05 Å, 2/3 of the Mo2–Mo2 pairs at 7.05 Å and 2/3 of the Mo1–Mo2 pairs at 7.43 Å", "energy_meV_per_magnetic_atom": -2.1}, {"order": "parallel spins", "energy_meV_per_magnetic_atom": 0}]}, "structure": {"cell": {"a": 7.046, "c": 37.309}, "sites": [["Tl", "6c", 0, 0, 0.1335], ["Tl", "6c", 0, 0, 0.3021], ["Ag", "6c", 0, 0, 0.4152], ["Mo", "3a", 0, 0, 0], ["Mo", "3b", 0, 0, 0.5], ["Cl", "18h", 0.1644, 0.8356, 0.0379], ["Cl", "18h", 0.1678, 0.8322, 0.4626]], "relaxed_in": "r²SCAN+U+rVV10 (U = 2.7 eV on Mo)", "starting_structure": "a calculated one from the Alexandria database"}, "ground_state": {"method": "r²SCAN+U+rVV10", "program": "dft", "energy_above_hull_meV_per_atom": 10}, "notes_on_the_results": {"notes": ["By their coarse meshes of k-points, the list's energies can be several meV off.", "Spins are opposed in 2/3 of the Mo1–Mo1 pairs at 7.05 Å and in 2/3 of the Mo2–Mo2 pairs at 7.05 Å. The spins form alternating (012) layers, 5.8 Å apart. With its spins parallel, the net moment is 3.00 μB per formula unit, which counts the spin outside the spheres too.", "This is the lowest state found from eight collinear starts. The list's distances and energies, per Mo, are from rougher runs with fewer k-points, on the structure relaxed from parallel spins. With the full k-points, and relaxed only where that promised a gain, this state lies 2.2 meV per Mo below parallel spins. Relaxing this order promised next to no gain, so its structure is the one to which the parallel start relaxed. The list leaves out further states, from −1.1 up.", "The gap in r²SCAN+U+rVV10 may be too narrow, but a U on Mo or W can also open a gap in a crystal that is really a metal."]}}